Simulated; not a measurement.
{"formula": "Fe2O3", "space_group": "R-3c", "property": "the elastic constants, and the bulk, shear and Young's moduli", "method": {"name": "small strains, starting from the crystal as relaxed in BLYP", "program": "our DFT code", "run_in": "BLYP", "as_run": ["Our DFT code strained the relaxed crystal, in BLYP."], "in_general": "The cell is strained slightly along each independent direction, its atoms are relaxed, and the elastic constants are read from the stresses, in the ground state's own method and magnetic order. The moduli are Hill's means for a dense polycrystal at 0 K. They say how a perfect crystal gives at first, and nothing of when it yields or breaks. Our DFT code, VASP or ABINIT gives the forces and stresses, and our own scripts fit the constants to them. Outside our DFT code they also relax the atoms, and they correct VASP's stress for its cutoff."}, "notes": ["Our DFT code strained the relaxed crystal, in BLYP."], "structure": {"cell": {"a": 5.059, "c": 14.05}, "sites": [["Fe", "12c", 0, 0, 0.1432], ["O", "18e", 0.3109, 0, 0.25]], "relaxed_in": "BLYP", "starting_structure": "a measured one from the Crystallography Open Database"}, "values": {"bulk_modulus_in_GPa": 158, "shear_modulus_in_GPa": 62, "Young's_modulus_in_GPa": 164}, "notes_on_the_results": {"notes": ["Elastic constants in GPa (atoms relaxed under strains of about 1%, x along a and y in the plane of a and b): C₁₁ = 267, C₁₂ = 130, C₁₃ = 96.8, C₃₃ = 246, C₄₄ = 52.0, C₁₄ = 16.3.", "A polycrystal, by Hill's mean: bulk modulus 158 GPa, shear modulus 61.8 GPa, Young's modulus 164 GPa, Poisson's ratio 0.33."]}, "run_times": {"this_calculation": ["Our DFT code, BLYP relaxation in a fixed cell for the elastic constants, 5 runs (10 atoms, 448 k-points, spin-polarised): from 4 s (1 step) to 65 s (5 steps) on 16 vCPUs, summing to 3.1 min."]}}